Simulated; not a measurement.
{"property": "binding of a point defect to a dislocation", "host": "BAs", "host_structure": "zinc-blende", "dislocation": "90° Shockley partial", "burgers_vector": "1/6⟨112⟩, 1.95 Å long", "line": "⟨110⟩", "glide_plane": "{111}", "core": "B core", "form": "glide set, with the double-period reconstruction", "defect": "Mg in place of B", "series": ["Substitutes for B, and its vacancy, at the 90° Shockley partial (B core; double period) in BAs, by defect", "Mg in place of B at the dislocations of BAs, by dislocation"], "definition": "The defect's energy in the perfect crystal less that at its best place found at the core, each over the same cell without it, so that a positive value means attraction. The defect is defined by the atoms added and removed, and may take any shape. The main value has the Fermi level at the middle of each method's own gap, and on each side the charge that HSE06 makes stable there, among those found. The cores' own bands keep their filling.", "cell": "A periodic cell of 576 atoms, 13.5 Å long along the line, has two straight dislocations of opposite sign, joined by a ribbon of intrinsic stacking fault. Each lies 17 Å from the nearest other, and the cell was strained to cancel its mean stress, except along the line. The two cores are chemically unlike, and can carry opposite charges, which shifts each one's electrostatic potential. One dislocation takes the defect.", "method": "Plane-wave PAW DFT in our DFT code, at 0 K, with no vibrations or spin–orbit coupling. Every run has a cutoff of 330 eV (the middle of its fade, and below the program's default for many elements), with our DFT code's larger frozen core for As, and Gaussian smearing of 0.01 eV. r²SCAN relaxed the structures, at its own lattice. The values in HSE06 and a dielectric-dependent r²SCAN hybrid (10.7% exact exchange, which is 1/ε∞ in r²SCAN) are single points on those. Each supercell's energy follows our DFT code's search for lower electronic states, magnetic ones included. The reference is a perfect supercell of 576 atoms with the same length along the line. Forces are under 0.02 eV/Å, at the k-point (¼, ¼, ¼). Charged cells have Kumagai and Oba's correction, with r²SCAN's static permittivity (a mean of 9.4), and the two cells are aligned by the potential at the atoms farthest from the cores. A charge counts only where our own test finds its carriers bound to the defect, and not spread through the cell or along a core. A carrier that only a hybrid's own relaxation would trap is missed.", "search": "At the core the learned potential PET-MAD made 66 relaxations, from unlike sites and from random leaps. At each charge of the main search another learned potential relaxed 46 starts. DFT relaxed 18 structures: the lowest of those and some sites picked for their strain or bonding, and at other charges its own lowest and some with a bond opened. The perfect crystal was searched likewise, with 4 in DFT.", "known_errors": "This kind of calculation missed its small check against measurements. In Si, r²SCAN binds neutral O 44% and neutral B 90% more strongly than measured, and neutral Au 53% more weakly, though measurements average over sites. A weaker check of sites, mostly against images of nitride alloys, passed with 9 of 10: in eight cases in GaN, AlN and diamond (four from one experiment) r²SCAN puts the solute on the observed side of the core, as its size alone would, and in GaN it picks the dislocation that gathers more Al, but not the one that gathers more Mg. Binding energies in other hosts, and the charge levels, are unchecked. In 15 repeats, a cell with 1.8 times the atoms changed r²SCAN's binding by 0.025 eV (3%) on average, and by up to 0.08 eV (20%) for a charged dopant in GaAs. In 5, a longer line changed it by 0.016 eV (1%) on average. In 29 random cases, two searches from different seeds, one twice as wide and neither with exchanges of atoms, gave main values within 0.05 eV in 25. For a vacancy and an interstitial in SiC they differed by 0.6 and 0.7 eV (19 and 66%). In 6 cases the energy at some charge differed by over 0.1 eV, so the other charges and the levels are less sure. On 67 bindings in 14 semiconductors, r²SCAN in VASP differed by 0.024 eV (2%) on average, and at most by 0.18 eV (43%), for Cu in InP. That leaves out five in which VASP ended in another spin state, and those in which it gave no value. In 58 tests of r²SCAN, PBEsol and RPBE on small cells, these settings gave forces within 0.5% of those at 600 eV with the default cores.", "doubts": ["A charged defect's binding here includes the electrostatic potential of a charged line, which depends on the distance to the other core, and in a real crystal on its screening.", "Some of these results are doubtful; see the notes after them."], "charge": {"at_the_core": -1, "in_the_perfect_crystal": -1}, "binding_energy_eV": {"r²SCAN": 1.22, "HSE06": 1.2, "dielectric-dependent r²SCAN hybrid": 1.22}, "agreement": "All find attraction. They span 0.02 eV, or 2% of their mean size.", "by_charge": {"+3": {"r²SCAN at the core": "3 B + 4 As at 2.38–2.89 Å, 0.0 μB, but not stable while the clean core is neutral, so the core itself may hold these carriers", "r²SCAN in the perfect crystal": "not calculated"}, "+2": {"r²SCAN at the core": "3 B + 4 As at 2.38–2.86 Å, 1.0 μB, but not stable while the clean core is neutral, so the core itself may hold these carriers", "r²SCAN in the perfect crystal": "not calculated"}, "+1": {"r²SCAN at the core": "4 As + 1 B at 2.40–2.62 Å, 0.0 μB", "r²SCAN in the perfect crystal": "leaves holes in a band"}, "0": {"r²SCAN at the core": "4 As + 1 B at 2.40–2.75 Å, 1.0 μB", "r²SCAN in the perfect crystal": "4 As at 2.35–2.36 Å, 1.0 μB", "binding_eV": {"r²SCAN": 1.73, "HSE06": 1.93}}, "−1": {"r²SCAN at the core": "4 As at 2.37–2.43 Å, 0.0 μB", "r²SCAN in the perfect crystal": "4 As at 2.35 Å, 0.0 μB", "binding_eV": {"r²SCAN": 1.22, "HSE06": 1.2}}}, "charge_levels": {"about": "Transitions between the charges that count, in eV above the perfect crystal's valence edge, so with no shallow, hydrogen-like ones. HSE06 has only the charges that r²SCAN makes stable, or nearly so, in or near its gap, at the core or in the crystal. The core's are given only within the window in which the clean core stays neutral, as judged by the clean array's bands and by opening a bond to trap two carriers.", "r²SCAN": {"crystal's_gap": 1.4, "in_the_perfect_crystal": {"0/−1": 0.08}, "window": [0.11, 0.54], "at_the_core": {"+1/0": 0.27}, "binding_eV_with_the_Fermi_level_at_the_window's_ends": [1.87, 1.27]}, "HSE06": {"crystal's_gap": 1.84, "in_the_perfect_crystal": {"0/−1": 0.13}, "window": [0.13, 0.98], "at_the_core": {"+1/0": 0.47, "0/−1": 0.86}, "binding_eV_with_the_Fermi_level_at_the_window's_ends": [2.26, 1.2]}}, "by_place": {"about": "r²SCAN's binding at each unlike place that it relaxed, with the charge −1 there and in the perfect crystal. It leaves out 3 where the defect didn't hold that charge or the other dislocation changed, which may be lower.", "columns": ["x from the core's middle (Å)", "y", "the clean site's volume (% over the crystal's)", "nearest atoms", "binding (eV)"], "rows": [[0.0, -2.6, 7.9, "4 As at 2.37–2.43 Å", 1.22], [7.9, -8.4, 0.3, "4 As at 2.35 Å", 0.06, "between the dislocations"], [1.5, 2.8, -7.7, "4 As + 2 B at 2.37–2.82 Å", -1.26]]}, "structures_in_r²SCAN": {"about": "Of the main states. Atoms are given in Å from the guest, with z along the line, and at the core y normal to {111}. The crystal's nearest neighbours are 2.07 Å apart. A Löwdin charge depends on its basis, and suits only a comparison of the two places.", "clean_core": {"period_ang": 6.77, "in_6.77_ang_of_line": {"rings_of_3_4_5_or_7_atoms": {"5": 4, "7": 8}, "atoms_without_their_four_usual_neighbours": {"B bonded to 3 As and 1 B": 4}}, "shortest_and_longest_bonds_ang": {"B–As": [2.0, 2.22], "B–B": [1.79, 1.79]}, "least_and_greatest_bond_angle_deg": [91, 134]}, "at_the_core": {"ang_from_the_core's_middle": 2.6, "side": "away from the extra half-plane (stretched)", "clean_site's_Voronoi_volume_percent_over_the_crystal's": 7.9, "clean_site's_neighbours": {"As": 4}, "electron's_potential_energy_at_the_clean_site_over_the_far_atoms'_eV": 0.03, "nearest_atoms": "4 As at 2.37–2.43 Å", "ang_off_its_site": 0.21, "host_atoms_that_moved_over_0.3_bonds": 0, "Lowdin_charge_e": 1.45, "moment_added_to_the_cell_muB": 0.0, "charge_correction_eV": 0.08, "atoms": ["Mg 0.00 0.00 0.00", "As -0.74 2.20 -0.48", "As 1.28 -0.93 1.79", "As 1.21 -0.85 -1.90", "As -2.27 -0.89 0.00", "B 0.65 2.80 0.91", "B 0.20 -0.11 3.31", "B 0.19 -0.08 -3.52", "B 1.06 -2.93 -1.75", "B -3.14 -0.14 1.72", "B -2.05 -2.96 -0.01", "B 1.08 -2.98 1.69", "B -3.17 -0.14 -1.71", "As 0.57 1.96 2.98", "B 2.32 2.76 0.25", "B 3.18 -0.15 -1.73", "B 3.24 -0.17 1.72"]}, "in_the_perfect_crystal": {"nearest_atoms": "4 As at 2.35 Å", "ang_off_its_site": 0.01, "host_atoms_that_moved_over_0.3_bonds": 0, "Lowdin_charge_e": 1.44, "moment_added_to_the_cell_muB": 0.0, "charge_correction_eV": 0.09, "atoms": ["Mg 0.00 0.00 0.00", "As 1.12 -0.79 1.90", "As 1.12 -0.79 -1.90", "As -2.21 -0.79 0.00", "As 0.01 2.35 0.00", "B 0.03 -0.02 3.44", "B 0.03 -0.02 -3.44", "B -3.00 -0.02 1.72", "B -3.00 -0.02 -1.72", "B -0.98 2.83 1.72", "B -0.98 2.83 -1.72", "B -2.00 -2.82 0.00", "B 1.99 2.83 0.00", "B 1.02 -2.83 -1.74", "B 3.00 -0.02 -1.74", "B 1.02 -2.83 1.74", "B 3.00 -0.02 1.74"]}}, "notes_on_the_results": {"doubts": ["At the main charge, a state 0.13 eV lower in r²SCAN was set aside, as the other dislocation's bonds had changed in it.", "In r²SCAN the clean cell would itself take up charge at that Fermi level, so the neutral line isn't the true reference there."]}, "run_times": ["r²SCAN relaxation of the host alone in the dipole's cell, with a search for lower electronic states, in our DFT code (576 atoms): 20 s on one H100.", "a search of a defect's sites and shapes, with the learned potential PET-MAD, 2 runs (576 atoms): 280 to 310 s each on 16 vCPUs (AMD EPYC, AMD EPYC 9755).", "r²SCAN relaxation of the defect in the dipole's cell, with a search for lower electronic states, in our DFT code, 18 runs (576 atoms): 23 to 140 s each on one H100.", "relaxations with a learned potential, and not DFT, 8 runs (576 atoms): 5 to 10 s each on one shared H100.", "r²SCAN relaxation of the host after the guest has left, in the dipole's cell, with a search for lower electronic states, in our DFT code, 4 runs (576 atoms): 26 to 28 s each on one H100.", "HSE06 single point of the defect in the dipole's cell, with a search for lower electronic states, in our DFT code, 5 runs (576 atoms): 37 to 63 s each on one H100.", "HSE06 single point of the host alone in the dipole's cell, with a search for lower electronic states, in our DFT code (576 atoms): 34 s on one H100.", "r²SCAN relaxation of carriers that the clean core traps, in the dipole's cell, with a search for lower electronic states, in our DFT code, 2 runs (576 atoms): 23 to 40 s each on one H100.", "dielectric-dependent r²SCAN hybrid single point of the defect in the dipole's cell, with a search for lower electronic states, in our DFT code (576 atoms): 46 s on one H100.", "dielectric-dependent r²SCAN hybrid single point of the host alone in the dipole's cell, with a search for lower electronic states, in our DFT code (576 atoms): 42 s on one H100.", "r²SCAN relaxation of the host alone in the perfect supercell, with a search for lower electronic states, in our DFT code (576 atoms): 20 s on one H100.", "r²SCAN relaxation of the defect in the perfect supercell, with a search for lower electronic states, in our DFT code, 4 runs (576 atoms): 20 to 32 s each on one H100.", "HSE06 single point of the defect in the perfect supercell, with a search for lower electronic states, in our DFT code, 2 runs (576 atoms): 38 to 51 s each on one H100.", "HSE06 single point of the host alone in the perfect supercell, with a search for lower electronic states, in our DFT code (576 atoms): 38 s on one H100.", "dielectric-dependent r²SCAN hybrid single point of the defect in the perfect supercell, with a search for lower electronic states, in our DFT code (576 atoms): 47 s on one H100.", "dielectric-dependent r²SCAN hybrid single point of the host alone in the perfect supercell, with a search for lower electronic states, in our DFT code (576 atoms): 47 s on one H100."]}